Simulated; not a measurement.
{"material": "amorphous SiO₂/largely crystalline HfO₂ with an oxide layer of 75% Ba and 25% B", "family": "dipole layers between amorphous silica and largely crystalline hafnia", "design": {"dopant": "B", "codopant": "Ba", "share": 75}, "added_cations_1e14_per_cm2": {"B": 1.81, "Ba": 5.44}, "method": "Learned potentials made this structure. NEP89 quenched the two films, and PET-MAD relaxed them, and then, with every mass set to 25 u, melted the middle of the stack at 5000 K, held it at 3200 K for 4.5 ps, cooled it to 1400 K in 9 ps and then to 100 K, and relaxed it. r²SCAN at 500 eV (PAW, Γ point, dipole correction) then relaxed it for up to 12 steps, towards 0.12 eV/Å. Atoms tagged 0 stayed where the potentials put them, and those tagged 2 moved as one body. The undoped stacks' and crystalline oxides' values were calculated beforehand in the DFT code, with the same PAW files. A threshold shift is the vacuum step of a blank, which is the same stack with a layer of HfO₂, less this stack's.", "check_against_measurements": "This method missed its check: for six elements, differences between mean shifts were 0.32 V off, where 0.25 was allowed and predicting no change gives 0.44. That supports a large change's direction, and not its size. The other quantities are unchecked. No measured shift was compared for B. No measured shift was compared for Ba.", "limits": "There is no silicon channel, gate metal or fixed charge, and the layer was put at the interface by hand. The potentials have no explicit long-range electrostatics. PET-MAD's energies favour large dipoles more than r²SCAN's do, so it probably exaggerates differences between layers. The slab's free faces can set its gap. The melt's height is fixed by an assumed volume for each oxide, which the added thickness mostly repeats.", "note": "This is one small glass. Its step scatters from glass to glass by 0.6 to 1.2 V, depending on the layer, so only the mean of many is a prediction. A state's shares are as the DFT code divides it among the atoms, and another division would give other shares.", "zero_of_the_shifts": "The blank only adds HfO₂ to HfO₂, which should shift nothing, yet its vacuum step lies 0.26 ± 0.05 V from that of the stack with no layer, for an unknown cause. So the zero of these shifts is unsure by about that much, and those from the blank were mostly more negative than the measured ones.", "threshold_shift_of_all_cells_V": {"mean": -1.201, "standard_error": 0.093, "cells": 127, "mean_from_the_stack_with_no_layer": -0.94}, "r2SCAN": {"vacuum_step_hafnia_less_silica_eV": -0.766, "slab_gap_eV": 3.979, "highest_filled_state_shares": {"O": 0.95, "Si": 0.0, "Hf": 0.03, "B": 0.0, "Ba": 0.01}, "lowest_empty_state_shares": {"O": 0.39, "Si": 0.0, "Hf": 0.61, "B": 0.0, "Ba": 0.0}, "threshold_shift_V": -0.909, "largest_force_left_eV_per_angstrom": 0.066, "dopants": {"B": {"effective_coordination_number": 2.92, "oxygen_bond_angstrom": 1.374, "share_of_its_oxygens_on_Si": 0.0, "share_of_its_oxygens_on_Hf": 0.67}, "Ba": {"effective_coordination_number": 5.39, "oxygen_bond_angstrom": 2.695, "share_of_its_oxygens_on_Si": 0.35, "share_of_its_oxygens_on_Hf": 0.58}}, "Si_O_Si_bridges": 45, "oxygens_on_one_Si": 6, "O_O_bonds": 0}, "structure_from_the_learned_potentials": {"cell_angstrom": [10.5, 10.5, 30.0], "elements": "O O O Si O O O Si Si Si O O O O Si O O O O O O O O O O Si Si O O O Si Si O Si O O Si O O O Si Si Si O Si O O Si O O O O O O O O Si O Si O O Si Si O Si O Si Si O Si O O O Hf O O Hf O O Hf O O O Hf O O Hf Hf Hf O O Hf Hf O O O Hf Hf O O O O O O O Hf O Hf Hf Hf O O O O O O O Hf O O Hf O O Hf O Hf O O O Hf Hf O Hf O O O O O O O O Hf Hf O B O O Ba Ba Ba O O Ba O Ba O B O O Ba O", "tags": "10011101101011011000001010011010111000100000101001110010001011000011011122122111111212222111221121222212211112121222111122112111111121211222212111111111111111111", "positions_angstrom": [[8.171, 9.985, 12.48], [8.244, 7.063, 5.442], [1.873, 1.411, 7.261], [2.284, 6.591, 12.06], [0.53, 9.876, 13.976], [2.336, 6.303, 10.459], [1.326, 9.439, 7.53], [7.248, 6.112, 11.27], [9.961, 2.557, 9.934], [7.905, 9.722, 8.737], [7.275, 4.624, 12.002], [9.821, 8.393, 6.72], [8.124, 7.177, 12.165], [2.052, 2.68, 13.172], [4.308, 3.884, 6.65], [1.964, 5.35, 12.981], [5.664, 3.416, 10.41], [9.495, 9.501, 9.067], [7.973, 9.884, 5.526], [5.726, 4.216, 5.927], [7.394, 2.097, 5.794], [3.8, 10.243, 7.755], [0.813, 2.635, 10.839], [7.485, 3.846, 7.843], [7.684, 5.988, 9.717], [7.238, 3.66, 6.23], [0.405, 1.994, 7.01], [1.229, 7.772, 12.43], [3.789, 7.114, 12.527], [1.698, 5.361, 7.997], [5.038, 7.956, 11.924], [2.68, 9.256, 8.378], [3.143, 3.702, 10.773], [3.202, 10.094, 11.255], [9.08, 1.437, 10.724], [7.784, 0.582, 7.856], [1.443, 4.853, 6.466], [3.001, 4.612, 5.956], [5.277, 3.33, 13.202], [8.394, 4.509, 5.452], [8.338, 4.94, 8.701], [3.43, 1.327, 7.65], [1.965, 6.646, 8.936], [0.536, 7.417, 8.993], [7.71, 8.511, 13.107], [4.382, 4.26, 8.254], [9.257, 4.031, 9.786], [0.031, 8.687, 8.122], [7.431, 8.528, 7.698], [2.337, 9.687, 9.936], [4.594, 9.252, 11.043], [6.047, 8.488, 13.085], [0.649, 3.451, 6.373], [0.347, 5.81, 5.663], [7.19, 10.116, 10.135], [4.195, 2.248, 6.563], [9.213, 5.822, 5.978], [9.158, 5.789, 7.605], [6.234, 3.281, 11.94], [9.852, 1.128, 6.13], [2.845, 9.7, 12.791], [2.302, 2.556, 11.61], [8.248, 0.815, 6.302], [3.086, 7.684, 8.317], [8.273, 8.459, 6.283], [10.147, 2.132, 8.405], [1.655, 8.86, 13.599], [4.25, 3.371, 9.632], [3.798, 1.894, 9.122], [7.832, 0.576, 11.315], [3.213, 1.194, 11.408], [5.796, 6.799, 11.09], [9.046, 1.099, 22.283], [5.122, 9.935, 22.983], [9.541, 4.308, 15.887], [3.848, 2.793, 24.181], [5.321, 6.256, 22.671], [1.996, 8.537, 18.995], [9.388, 8.002, 21.821], [3.819, 4.382, 20.111], [1.848, 6.794, 20.85], [1.12, 3.445, 16.796], [6.322, 5.67, 16.362], [2.742, 7.818, 23.927], [4.385, 9.579, 20.582], [0.954, 4.469, 22.488], [5.215, 2.723, 22.641], [7.675, 1.056, 23.819], [0.284, 6.465, 22.471], [6.493, 0.576, 15.887], [4.746, 2.638, 20.597], [7.899, 0.541, 19.775], [2.501, 4.472, 23.79], [3.302, 9.773, 24.376], [8.797, 3.873, 22.023], [7.121, 6.872, 21.672], [10.383, 2.667, 22.748], [3.996, 0.908, 19.91], [5.921, 8.204, 23.472], [6.77, 6.043, 24.168], [3.708, 4.376, 22.145], [6.236, 4.441, 22.264], [10.496, 1.251, 17.904], [8.636, 9.577, 23.781], [1.047, 8.413, 23.018], [1.188, 2.611, 18.728], [8.159, 10.356, 18.001], [2.51, 8.227, 16.855], [8.924, 4.1, 20.023], [7.896, 7.677, 23.342], [4.166, 9.554, 16.833], [9.044, 2.726, 24.3], [3.346, 2.498, 18.421], [1.37, 2.802, 24.353], [1.472, 6.227, 24.232], [1.026, 0.81, 22.812], [6.839, 7.998, 18.149], [8.17, 7.561, 20.032], [9.872, 5.894, 20.563], [4.774, 6.155, 20.429], [10.133, 9.906, 22.219], [3.775, 7.846, 22.269], [5.743, 0.675, 18.852], [6.085, 9.883, 17.366], [6.059, 0.113, 24.558], [5.841, 6.225, 18.119], [7.559, 5.65, 19.183], [7.806, 2.573, 19.415], [4.428, 3.01, 16.309], [3.508, 7.825, 20.161], [0.837, 6.353, 19.109], [1.366, 6.558, 17.19], [7.808, 4.369, 23.666], [4.0, 7.157, 18.185], [6.339, 0.994, 22.254], [0.847, 9.356, 16.801], [2.015, 4.557, 19.4], [6.569, 2.808, 24.149], [9.2, 6.102, 23.678], [3.725, 0.996, 22.305], [3.926, 6.084, 24.19], [0.493, 9.95, 18.668], [2.601, 1.192, 23.951], [0.044, 2.834, 20.435], [10.447, 4.1, 16.884], [10.092, 4.504, 18.242], [8.267, 8.409, 14.581], [8.951, 6.9, 16.442], [4.02, 5.06, 14.601], [7.119, 3.03, 16.884], [9.864, 7.889, 18.849], [2.0, 0.738, 19.519], [4.2, 1.016, 14.527], [2.427, 8.108, 14.84], [9.435, 0.211, 15.498], [6.919, 1.763, 11.964], [4.182, 3.242, 17.591], [9.837, 10.284, 20.297], [4.882, 4.259, 18.3], [10.447, 4.093, 13.371], [7.341, 9.321, 20.585]]}, "structure_after_r2SCAN": {"cell_angstrom": [10.5, 10.5, 30.0], "elements": "O O O Si O O O Si Si Si O O O O Si O O O O O O O O O O Si Si O O O Si Si O Si O O Si O O O Si Si Si O Si O O Si O O O O O O O O Si O Si O O Si Si O Si O Si Si O Si O O O Hf O O Hf O O Hf O O O Hf O O Hf Hf Hf O O Hf Hf O O O Hf Hf O O O O O O O Hf O Hf Hf Hf O O O O O O O Hf O O Hf O O Hf O Hf O O O Hf Hf O Hf O O O O O O O O Hf Hf O B O O Ba Ba Ba O O Ba O Ba O B O O Ba O", "tags": "10011101101011011000001010011010111000100000101001110010001011000011011122122111111212222111221121222212211112121222111122112111111121211222212111111111111111111", "positions_angstrom": [[7.932, 10.0, 12.44], [8.244, 7.063, 5.442], [1.873, 1.411, 7.261], [1.94, 6.719, 12.012], [0.159, 10.232, 13.626], [2.262, 6.315, 10.465], [1.326, 9.439, 7.53], [7.051, 6.107, 11.181], [9.915, 2.557, 9.928], [7.905, 9.722, 8.737], [7.176, 4.667, 11.979], [9.821, 8.393, 6.72], [7.924, 7.253, 11.952], [2.049, 2.859, 13.14], [4.308, 3.884, 6.65], [1.483, 5.513, 12.915], [5.609, 3.414, 10.422], [9.495, 9.501, 9.067], [7.973, 9.884, 5.526], [5.726, 4.216, 5.927], [7.394, 2.097, 5.794], [3.8, 10.243, 7.755], [0.743, 2.636, 10.861], [7.485, 3.846, 7.843], [7.527, 5.951, 9.644], [7.238, 3.66, 6.23], [0.405, 1.994, 7.01], [0.878, 7.942, 12.162], [3.47, 7.184, 12.534], [1.698, 5.361, 7.997], [4.795, 7.889, 11.912], [2.68, 9.256, 8.378], [3.074, 3.744, 10.713], [3.076, 10.142, 11.231], [9.023, 1.419, 10.675], [7.784, 0.582, 7.856], [1.443, 4.853, 6.466], [3.001, 4.612, 5.956], [5.216, 3.336, 13.208], [8.394, 4.509, 5.452], [8.338, 4.94, 8.701], [3.43, 1.327, 7.65], [1.965, 6.646, 8.936], [0.536, 7.417, 8.993], [7.493, 8.488, 12.964], [4.382, 4.26, 8.254], [9.236, 4.045, 9.785], [0.031, 8.687, 8.122], [7.431, 8.528, 7.698], [2.266, 9.755, 9.885], [4.44, 9.245, 11.072], [5.846, 8.372, 13.051], [0.649, 3.451, 6.373], [0.347, 5.81, 5.663], [7.122, 10.135, 10.088], [4.195, 2.248, 6.563], [9.213, 5.822, 5.978], [9.158, 5.789, 7.605], [6.172, 3.305, 11.956], [9.852, 1.128, 6.13], [2.533, 9.729, 12.686], [2.238, 2.628, 11.579], [8.248, 0.815, 6.302], [3.086, 7.684, 8.317], [8.273, 8.459, 6.283], [10.147, 2.132, 8.405], [1.161, 9.054, 13.354], [4.22, 3.378, 9.624], [3.798, 1.894, 9.122], [7.74, 0.61, 11.266], [3.127, 1.244, 11.424], [5.532, 6.692, 11.085], [8.019, 1.183, 22.028], [4.095, 10.02, 22.729], [8.546, 4.24, 15.61], [2.821, 2.877, 23.927], [4.294, 6.34, 22.416], [1.011, 8.626, 18.779], [8.384, 8.078, 21.57], [2.791, 4.483, 19.878], [0.885, 6.836, 20.595], [0.151, 3.474, 16.479], [5.437, 5.741, 16.185], [1.715, 7.903, 23.673], [3.407, 9.666, 20.341], [-0.073, 4.553, 22.234], [4.188, 2.807, 22.386], [6.649, 1.14, 23.565], [-0.743, 6.549, 22.216], [5.674, 0.471, 15.71], [3.695, 2.728, 20.341], [6.928, 0.654, 19.659], [1.475, 4.556, 23.536], [2.276, 9.858, 24.122], [7.772, 3.954, 21.762], [6.115, 6.941, 21.418], [9.356, 2.751, 22.493], [3.011, 0.984, 19.637], [4.894, 8.288, 23.218], [5.743, 6.128, 23.914], [2.681, 4.46, 21.891], [5.209, 4.526, 22.01], [9.523, 1.327, 17.62], [7.609, 9.661, 23.527], [0.02, 8.498, 22.764], [0.217, 2.644, 18.478], [7.248, 10.416, 17.906], [1.604, 8.298, 16.66], [7.943, 4.176, 19.77], [6.87, 7.762, 23.088], [3.253, 9.681, 16.806], [8.017, 2.81, 24.046], [2.385, 2.537, 18.114], [0.344, 2.886, 24.099], [0.445, 6.311, 23.978], [-0.001, 0.894, 22.558], [5.87, 8.042, 18.016], [7.183, 7.654, 19.806], [8.895, 5.975, 20.298], [3.782, 6.231, 20.186], [9.106, 9.99, 21.965], [2.748, 7.93, 22.015], [4.834, 0.787, 18.685], [5.215, 9.925, 17.272], [5.032, 0.197, 24.304], [4.876, 6.249, 17.936], [6.598, 5.708, 18.958], [6.822, 2.664, 19.187], [3.646, 3.042, 16.122], [2.529, 7.918, 19.92], [-0.133, 6.433, 18.87], [0.384, 6.668, 16.954], [6.781, 4.454, 23.412], [3.03, 7.21, 17.959], [5.312, 1.079, 22.0], [-0.028, 9.47, 16.542], [1.007, 4.607, 19.107], [5.542, 2.892, 23.895], [8.173, 6.186, 23.424], [2.698, 1.081, 22.051], [2.9, 6.168, 23.936], [-0.521, 10.0, 18.404], [1.574, 1.276, 23.697], [-0.944, 2.899, 20.174], [9.45, 4.084, 16.614], [9.098, 4.523, 17.941], [8.1, 8.368, 14.411], [7.978, 6.806, 16.287], [3.669, 4.99, 14.3], [6.287, 2.951, 16.625], [8.892, 7.977, 18.613], [1.007, 0.818, 19.252], [3.374, 0.944, 14.585], [1.727, 8.264, 14.663], [8.763, 0.27, 15.161], [6.925, 1.833, 11.955], [3.281, 3.297, 17.372], [8.891, 10.393, 20.066], [3.895, 4.344, 18.09], [10.242, 3.948, 13.54], [6.378, 9.417, 20.451]]}, "run_times": ["melt and quench of 2 cells with the learned potential PET-MAD, 64 runs (161 atoms): 2,412 to 5,776 s each on 4 vCPUs (AMD EPYC, Intel Xeon).", "r²SCAN relaxation, 127 runs (161 atoms): 145 to 1,361 s each on 16 vCPUs (AMD EPYC, Intel Xeon).", "HSE06 single point, 4 runs (161 atoms): 415 to 1,049 s each on 16 vCPUs (AMD EPYC, Intel Xeon)."]}